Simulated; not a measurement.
{"formula": "CaPtO3", "space_group": "Cmcm", "property": "relaxed structure and ground state", "method": {"name": "revPBE", "program": "dft", "in_general": "The crystal is relaxed with density functional theory in a plane-wave PAW code, using revPBE, a GGA functional, with spin. DFT starts from a learned potential's guess (PET-MAD or PET-OMat) where that lies near the starting structure, and from the starting structure too where the guess goes far. A few collinear magnetic orders are tried wherever a moment survives, and the relaxation keeps the starting symmetry unless such an order lowers it. All this is at 0 K, for perfectly ordered crystals, without zero-point energy, spin–orbit coupling, a Hubbard U or long-range dispersion forces."}, "values": {"volume_Å3_per_atom": 12.06, "density_g_per_cm3": 7.8, "formation_energy_eV_per_atom": -1.415, "band_gap_eV": 1.18, "least_direct_gap_eV": 1.28, "magnetic_order": "none"}, "structure": {"cell": {"a": 3.201, "b": 10.082, "c": 7.472}, "sites": [["Ca", "4c", 0, 0.2526, 0.25], ["Pt", "4a", 0, 0, 0], ["O", "4c", 0, 0.9168, 0.25], ["O", "8f", 0, 0.3731, 0.546]], "relaxed_in": "revPBE", "starting_structure": "a measured one from the Crystallography Open Database", "before_relaxation": {"space_group": "Cmcm", "cell": {"a": 3.126, "b": 9.92, "c": 7.351}, "sites": [["Ca", "4c", 0, 0.25, 0.25], ["Pt", "4a", 0, 0, 0], ["O", "4c", 0, 0.9253, 0.25], ["O", "8f", 0, 0.377, 0.5451]]}}, "measured": ["Measured at an unlisted temperature: a = 3.126 Å, b = 9.920 Å and c = 7.351 Å (Ohgushi et al., Physics and Chemistry of Minerals, 2008; COD 9010961). That crystal was made under high pressure. The relaxed volume is 5.8% larger. In the measured cell, the relaxed fractional coordinates put every atom within 0.09 Å of its measured place."], "notes_on_the_results": {"notes": ["Relaxed CaPtO₃: space group Cmcm, 10 atoms in the primitive cell, 12.06 Å³ per atom, 7.80 g/cm³", "Neighbours: Ca has 8 O (2 at 2.30, 2 at 2.52 and 4 at 2.55 Å). Pt has 6 O (2 at 2.05 and 4 at 2.08 Å) [PtO₆ octahedron, angles 79 to 101°]. O1 has 2 Pt at 2.05 Å (132° apart) and 2 Ca at 2.30 Å. O2 has 2 Pt at 2.08 Å (101° apart) and 3 Ca (1 at 2.52 and 2 at 2.55 Å). The shortest Ca–Pt distance is 3.16 Å, Ca–Ca 3.20 Å and Pt–Pt 3.20 Å.", "Formation energy: −1.415 eV per atom, from fcc Ca (space group Fm-3m), fcc Pt (space group Fm-3m) and O₂ molecules.", "Magnetism: no moments survive from a start with parallel spins.", "Band gap (revPBE): 1.18 eV, indirect, from a point near k = (0.45, 1, 0) to a point near k = (0.35, 1, 0.31). The least direct gap is 1.28 eV, at a point near k = (0.37, 1, 0). Here k is in the reciprocal axes of the conventional cell."]}, "run_times": {"this_calculation": ["revPBE single point, 2 runs (10 atoms): 5 s (96 k-points, spin-polarised) and 6 s (324 k-points) on 4 vCPUs (AMD EPYC).", "revPBE relaxation (10 atoms, 96 k-points, 7 steps): 6 s on 4 vCPUs (AMD EPYC).", "revPBE single point with band energies, 2 runs (10 atoms, 96 k-points): 4 s (bands at 24 k-points) and 6 s (bands at 101 k-points) on 4 vCPUs (AMD EPYC).", "Together these used 1.8 vCPU-minutes."]}}